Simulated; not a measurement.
{"material": "amorphous Sn₅₅In₃₅Ga₁₀ oxide", "family": "amorphous oxide semiconductors", "design": {"base": "Sn", "second": "In", "second_percent": 35, "third": "Ga", "third_percent": 10, "fourth": null, "fourth_percent": 0}, "nominal_atomic_percent": {"Ga": 3.6, "In": 12.61, "O": 63.96, "Sn": 19.82}, "method": "One cell of this glass, which learned potentials quenched from the melt and DFT then relaxed. One cell's values scatter about the glass's. Springs kept the hot anions from pairing. So fast a quench leaves more disorder than a real glass has, and the composition may really crystallise or unmix. VASP then calculated the cells in r²SCAN+rVV10 at one k-point, without spin. A cell counts as relaxed if no force is over 0.15 eV/Å. A learned potential proposes how the ions follow a strain or a field, and directions in which it slides are pinned. That can leave one cell's modulus a fifth too high. The moduli are Voigt's averages, an upper bound. Neighbours are counted within 1.32 times the cation's usual distance to its three nearest anions, and their means are over the cations. The mean bond length averages each kind of bond's median. The formation energy is from the elements' crystals and molecules, whose runs had their own cutoff and k-meshes, with no correction. The electrons' responses are plain r²SCAN's. The spectrum is of independent electrons on a finer mesh, with the empty bands raised by HSE06's shift. Tauc's line is fitted where α is 30,000 to 200,000 per cm, and no gap is given where it ends well below the cells' lowest transitions. The index is at 633 nm, from ε∞ in a finite field, with that spectrum's dispersion.", "check_against_measurements": {"summary": "Against measurements on dense films and bulk glasses of oxides and oxynitrides, this method's mean error, and its root-mean-square error in a change, were: density 1% low and 5% (45 cases); Young's modulus 18% low and 21% (29 cases); index 1% high and 3% (34 cases); dielectric constant κ 3% low and 37% (76 cases); Tauc gap 13% low and 23% (31 cases, and 1 with no value). Over amorphous materials of all sorts, they were 1% high and 2% for 50 bond lengths, and 1% high and 13% for 53 coordination numbers. No formation energy or thermal conductivity was compared.", "properties": {"density": {"bar": "met", "least_change_taken_as_resolved": "12%"}, "Young's modulus": {"bar": "missed, with an error in a change of 21% (23% among films), against a bar of 11% and 64% for predicting no change", "least_change_taken_as_resolved": "26%"}, "refractive index": {"bar": "missed, with an error in a change of 4.1% among films, against a bar of 3.5% and 19% for predicting no change", "least_change_taken_as_resolved": "7%"}, "dielectric constant κ": {"bar": "missed, with an error in a change of 37% (45% among films), against a bar of 15% and 90% for predicting no change", "least_change_taken_as_resolved": "57%"}, "mean bond length": {"bar": "missed, with an error in a change of 2.7% among films, against a bar of 2% and 22% for predicting no change", "least_change_taken_as_resolved": "4%"}, "mean coordination number": {"bar": "missed, with an error in a change of 13% (15% among films), against a bar of 10% and 69% for predicting no change", "least_change_taken_as_resolved": "17%"}}}, "atoms_in_the_cell": {"Ga": 3, "In": 13, "O": 64, "Sn": 20}, "density_g_per_cm3": 6.517, "youngs_modulus_gpa": 114.34, "mean_coordination": 5.694, "mean_bond_length_angstrom": 2.089, "formation_energy_ev_per_atom": -1.767, "bulk_modulus_gpa": 101.267, "shear_modulus_gpa": 43.581, "failures": [], "structure_from_the_learned_potential": {"cubic_cell_side_angstrom": 10.927, "positions_angstrom": {"Ga": [[0.686, 2.503, 6.827], [3.758, 5.266, 9.896], [1.34, 7.706, 2.746]], "In": [[9.814, 9.762, 4.646], [4.522, 6.287, 6.108], [4.876, 6.188, 2.649], [1.809, 10.872, 3.112], [5.121, 9.733, 4.566], [2.466, 0.046, 10.463], [9.573, 5.393, 2.581], [3.802, 8.482, 0.999], [7.409, 6.721, 4.85], [6.734, 4.165, 8.063], [10.192, 10.907, 8.525], [9.722, 6.807, 7.137], [1.732, 8.109, 8.855]], "O": [[2.436, 6.186, 8.827], [5.265, 5.818, 7.998], [0.642, 4.28, 7.396], [3.471, 10.519, 1.423], [2.701, 6.906, 5.163], [5.625, 0.185, 3.068], [2.989, 3.741, 8.99], [7.729, 2.882, 9.821], [2.331, 2.176, 6.058], [6.491, 5.01, 1.947], [6.068, 8.682, 8.091], [7.426, 5.629, 9.528], [1.392, 9.07, 1.563], [0.482, 6.183, 2.273], [6.13, 2.456, 1.911], [10.638, 6.234, 9.296], [3.092, 9.325, 3.985], [3.759, 4.306, 2.791], [9.528, 8.331, 0.871], [5.578, 8.181, 2.267], [10.88, 3.131, 9.879], [0.806, 7.365, 6.916], [3.019, 1.691, 3.185], [8.588, 2.112, 1.424], [3.165, 9.024, 10.066], [2.978, 6.925, 2.214], [3.291, 4.611, 6.09], [8.567, 8.102, 5.828], [1.242, 10.648, 5.319], [7.639, 2.846, 6.695], [2.628, 9.294, 7.261], [0.944, 0.768, 0.872], [8.274, 7.065, 2.987], [0.352, 8.217, 4.229], [5.768, 5.407, 4.446], [9.647, 0.561, 10.568], [10.34, 5.538, 5.417], [5.188, 2.824, 4.867], [4.662, 6.719, 10.713], [4.408, 0.354, 5.893], [7.515, 10.497, 1.009], [8.041, 9.819, 3.436], [3.406, 0.712, 8.726], [10.541, 10.708, 2.838], [8.814, 8.037, 8.59], [8.052, 5.431, 6.682], [0.106, 3.615, 1.996], [5.429, 2.475, 7.803], [8.302, 4.503, 3.964], [7.242, 7.765, 10.903], [3.283, 2.027, 0.286], [5.594, 1.045, 10.611], [5.64, 7.859, 5.291], [0.896, 1.058, 7.928], [5.296, 4.067, 10.207], [2.214, 4.982, 0.211], [7.538, 1.971, 4.273], [10.279, 2.375, 5.645], [0.493, 9.652, 9.769], [8.921, 5.226, 0.621], [1.518, 4.268, 4.171], [8.008, 0.049, 8.619], [6.875, 10.586, 5.877], [9.615, 10.148, 6.699]], "Sn": [[6.482, 3.636, 3.534], [6.153, 1.51, 6.134], [4.343, 2.322, 9.498], [1.417, 5.478, 5.871], [6.041, 7.201, 9.339], [1.115, 4.647, 9.382], [10.669, 9.985, 0.839], [7.568, 8.564, 1.825], [7.567, 0.911, 10.367], [9.039, 6.903, 10.318], [7.125, 4.225, 0.238], [1.838, 8.69, 5.521], [9.074, 3.874, 5.708], [7.747, 9.41, 7.283], [10.48, 2.266, 0.656], [3.229, 3.197, 4.576], [1.848, 4.685, 2.137], [2.656, 0.369, 6.893], [7.562, 0.758, 2.697], [4.483, 1.283, 1.724]]}}, "structure_relaxed_by_dft": {"cubic_cell_side_angstrom": 10.913, "positions_angstrom": {"Ga": [[0.685, 2.49, 6.822], [3.757, 5.263, 9.858], [1.343, 7.696, 2.756]], "In": [[9.792, 9.739, 4.649], [4.508, 6.285, 6.11], [4.876, 6.175, 2.639], [1.815, 10.868, 3.111], [5.105, 9.714, 4.532], [2.463, 0.042, 10.441], [9.559, 5.388, 2.588], [3.777, 8.47, 1.004], [7.388, 6.726, 4.854], [6.733, 4.16, 8.059], [10.181, 10.889, 8.519], [9.709, 6.804, 7.137], [1.749, 8.108, 8.84]], "O": [[2.433, 6.183, 8.79], [5.241, 5.814, 8.007], [0.623, 4.278, 7.381], [3.463, 10.509, 1.425], [2.691, 6.899, 5.143], [5.615, 0.197, 3.052], [2.967, 3.726, 8.961], [7.728, 2.872, 9.808], [2.33, 2.168, 6.044], [6.488, 5.012, 1.947], [6.058, 8.68, 8.098], [7.41, 5.627, 9.52], [1.401, 9.025, 1.524], [0.475, 6.177, 2.264], [6.127, 2.469, 1.897], [10.602, 6.198, 9.274], [3.068, 9.29, 3.955], [3.766, 4.285, 2.783], [9.514, 8.319, 0.863], [5.562, 8.182, 2.289], [10.854, 3.118, 9.856], [0.803, 7.376, 6.914], [3.021, 1.691, 3.185], [8.583, 2.108, 1.432], [3.196, 9.011, 10.04], [2.974, 6.89, 2.218], [3.279, 4.608, 6.095], [8.557, 8.096, 5.829], [1.253, 10.638, 5.329], [7.641, 2.844, 6.685], [2.664, 9.273, 7.246], [0.946, 0.766, 0.876], [8.259, 7.06, 2.992], [0.343, 8.208, 4.234], [5.757, 5.401, 4.453], [9.63, 0.542, 10.555], [10.324, 5.543, 5.39], [5.184, 2.822, 4.866], [4.649, 6.705, 10.726], [4.408, 0.354, 5.865], [7.486, 10.479, 1.003], [8.032, 9.807, 3.431], [3.421, 0.701, 8.711], [10.538, 10.669, 2.837], [8.813, 8.054, 8.595], [8.037, 5.435, 6.681], [0.12, 3.606, 1.985], [5.43, 2.471, 7.79], [8.297, 4.472, 3.959], [7.223, 7.756, 10.899], [3.264, 2.038, 0.281], [5.581, 1.051, 10.601], [5.625, 7.863, 5.308], [0.908, 1.047, 7.934], [5.288, 4.056, 10.197], [2.199, 4.99, 0.198], [7.518, 1.96, 4.274], [10.27, 2.369, 5.616], [0.507, 9.633, 9.752], [8.906, 5.218, 0.627], [1.522, 4.272, 4.16], [7.976, 0.065, 8.594], [6.874, 10.566, 5.865], [9.611, 10.149, 6.69]], "Sn": [[6.471, 3.634, 3.533], [6.156, 1.504, 6.118], [4.331, 2.324, 9.478], [1.411, 5.472, 5.857], [6.016, 7.2, 9.344], [1.111, 4.639, 9.365], [10.662, 9.961, 0.84], [7.552, 8.555, 1.827], [7.55, 0.901, 10.349], [9.02, 6.891, 10.304], [7.114, 4.208, 0.245], [1.833, 8.68, 5.523], [9.074, 3.878, 5.711], [7.733, 9.4, 7.278], [10.467, 2.259, 0.654], [3.228, 3.196, 4.575], [1.854, 4.694, 2.127], [2.67, 0.366, 6.883], [7.556, 0.756, 2.695], [4.474, 1.295, 1.711]]}}, "run_times": ["melt and quench on the learned potential PET-MAD-S 1.6 (with VASP's single points, to correct its pressure), 6 runs (97 to 100 atoms): 3,110 to 5,465 s each on 16 vCPUs (AMD EPYC).", "r²SCAN+rVV10 relaxation in VASP, 6 runs (97 to 100 atoms): 1,020 to 4,107 s each on 16 vCPUs (AMD EPYC, Intel Xeon).", "r²SCAN response to a field in VASP, 4 runs (97 to 100 atoms): 2,463 to 3,793 s each on 16 vCPUs (AMD EPYC).", "r²SCAN+rVV10 force constants in VASP, 4 runs (97 to 100 atoms): 1,609 to 2,272 s each on 16 vCPUs (AMD EPYC).", "r²SCAN+rVV10 elastic constants in VASP, 6 runs (97 to 100 atoms): 2,267 to 3,851 s each on 16 vCPUs (AMD EPYC).", "HSE06 levels in VASP, 4 runs (97 to 100 atoms): 357 to 445 s each on 16 vCPUs (AMD EPYC).", "r²SCAN optical spectrum in VASP, 4 runs (97 to 100 atoms): 1,721 to 8,109 s each on 16 vCPUs (AMD EPYC)."]}